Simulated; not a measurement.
{"formula": "Cs3Sn2Br7", "space_group": "I4/mmm", "property": "Bader charges", "method": {"name": "r²SCAN+rVV10, with Bader's analysis of the density", "program": "our DFT code", "known_error": "In our tests on over 100 crystals, our DFT code's and VASP's mean charges of an element differed by 0.01 e in the median, and by about 0.3 e at most, in perchlorates, where our DFT code's match a calculation with all the electrons."}, "notes": ["Sites are numbered by element in the order of the structure's list, and are given only where an element's atoms differ by 0.05 e or more.", "A Bader charge is not an oxidation state: in a salt it's usually smaller, and in an alloy it also counts how the atoms share the space.", "Our own script averages the atoms' charges, and gives any maximum of the density on a bond between two like atoms of a non-metal or metalloid to those atoms.", "The values leave out spin–orbit coupling.", "The remaining notes are on the crystal's structure and ground state.", "With spin–orbit coupling a gap in r²SCAN+rVV10 is usually too narrow, so it needn't be nearer the real one than the gap without."], "caution": "The crystal's structure or ground state is in some doubt; see the notes after the results.", "structure": {"cell": {"a": 5.765, "c": 29.273}, "sites": [["Cs", "2a", 0, 0, 0], ["Cs", "4e", 0, 0, 0.1797], ["Sn", "4e", 0, 0, 0.3995], ["Br", "2b", 0, 0, 0.5], ["Br", "4e", 0, 0, 0.3007], ["Br", "8g", 0, 0.5, 0.0961]], "relaxed_in": "r²SCAN+rVV10", "starting_structure": "a calculated one from the Alexandria database"}, "values": {"mean_charges_e": {"Cs": 0.87, "Sn": 1.17, "Br": -0.71}, "charges_of_unlike_sites_e": {"Br1": -0.7, "Br2": -0.75, "Br3": -0.69}, "mean_basin_volumes_Å3": {"Cs": 42.1, "Sn": 21.8, "Br": 42.4}}, "ground_state": {"method": "r²SCAN+rVV10", "program": "our DFT code", "energy_above_hull_meV_per_atom": 9, "magnetic_order": "none"}, "notes_on_the_results": {"notes": ["The basins leave out 4% of the cell, where the density is under 0.001 electrons per bohr³.", "The remaining notes are on the crystal's structure and ground state.", "At its size, the gap in r²SCAN+rVV10 is typically 20 to 40% too narrow, by our tests, and can be under half the real one."]}, "run_times": {"this_property": ["Our DFT code, r²SCAN+rVV10 single point with Bader charges (12 atoms, 100 k-points): 40 s on 4 vCPUs (Intel Xeon)."]}}